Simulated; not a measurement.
{"formula": "ScNi2", "space_group": "Fd-3m", "property": "relaxed structure and ground state", "method": {"name": "PBE", "program": "dft", "in_general": "The crystal is relaxed with density functional theory in a plane-wave PAW code, using PBE, a GGA functional, with spin. DFT starts from a learned potential's guess (PET-MAD or PET-OMat) where that lies near the starting structure, and from the starting structure too where the guess goes far. A few collinear magnetic orders are tried wherever a moment survives, and the relaxation keeps the starting symmetry unless such an order lowers it. All this is at 0 K, for perfectly ordered crystals, without zero-point energy, spin–orbit coupling, a Hubbard U or long-range dispersion forces."}, "values": {"volume_Å3_per_atom": 13.77, "density_g_per_cm3": 6.52, "formation_energy_eV_per_atom": -0.525, "band_gap_eV": 0.0, "magnetic_order": "none"}, "structure": {"origin_choice": 2, "cell": {"a": 6.915}, "sites": [["Sc", "8a", 0.125, 0.125, 0.125], ["Ni", "16d", 0.5, 0.5, 0.5]], "relaxed_in": "PBE", "starting_structure": "a measured one from the Crystallography Open Database", "before_relaxation": {"space_group": "Fd-3m", "origin_choice": 2, "cell": {"a": 6.906}, "sites": [["Sc", "8a", 0.125, 0.125, 0.125], ["Ni", "16d", 0.5, 0.5, 0.5]]}}, "measured": ["Measured at an unlisted temperature: a = 6.906 Å (Izvestiya Akademii Nauk SSSR, Metally, page 203, 1984; COD 1522484). The relaxed volume is 0.4% larger."], "notes_on_the_results": {"notes": ["Relaxed ScNi₂: space group Fd-3m, 6 atoms in the primitive cell, 13.77 Å³ per atom, 6.52 g/cm³", "Neighbours: Sc has 12 Ni at 2.87 Å and 4 Sc at 2.99 Å. Ni has 6 Ni at 2.44 Å and 6 Sc at 2.87 Å [icosahedron].", "Formation energy: −0.525 eV per atom, from hcp Sc (space group P6_3/mmc) and ferromagnetic fcc Ni (space group Fm-3m).", "Magnetism: no moments. No lower state came from starting with parallel spins.", "Band gap (PBE): none, so it is a metal. The density of states at the Fermi level, averaged over about 0.1 eV, is 0.70 per eV per atom."]}, "run_times": {"this_calculation": ["PBE single point, 5 runs (6 atoms): from 4 s (5×5×5 k-mesh, spin-polarised) to 7 s (7×7×7 k-mesh, spin-polarised, light settings) on 4 vCPUs (AMD EPYC), summing to 24 s.", "PBE relaxation (6 atoms, 8×8×8 k-mesh, 6 steps): 7 s on 4 vCPUs (AMD EPYC).", "PBE single point with band energies (6 atoms, 8×8×8 k-mesh, bands at 108 k-points): 5 s on 4 vCPUs (AMD EPYC).", "Together these used 2.4 vCPU-minutes."]}}